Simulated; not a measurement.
{"formula": "SnSe", "space_group": "Pnma", "property": "the gap and the moments in a hybrid functional", "method": {"name": "a hybrid functional, starting from the crystal as relaxed in r²SCAN+rVV10", "program": "dft", "settings": {"hybrid": "B3LYP"}, "run_in": "B3LYP", "as_run": ["The DFT code calculated the crystal as relaxed in r²SCAN+rVV10, with no atom moved, in B3LYP, which has 20% exact exchange at every range, with parameters fitted to molecules."], "in_general": "Bands and any moments are made self-consistent in the hybrid from the ground state's magnetic order, with atoms held and without spin–orbit coupling. The less a crystal screens, the more exact exchange it needs. In our tests against 125 nonmagnetic solids' measured gaps, HSE06 was mostly nearer where PBE0 gave under 5 eV, which averaged 0.5 too wide. PBE0 was nearer above. Beyond 6.5 eV both fell short. The DFT code gives the levels and the moments, and our own scripts find the band edges among them."}, "notes": ["The DFT code calculated the crystal as relaxed in r²SCAN+rVV10, with no atom moved, in B3LYP, which has 20% exact exchange at every range, with parameters fitted to molecules."], "structure": {"cell": {"a": 11.528, "b": 4.121, "c": 4.576}, "sites": [["Sn", "4c", 0.1179, 0.25, 0.1161], ["Se", "4c", 0.3536, 0.25, 0.0145]], "relaxed_in": "r²SCAN+rVV10", "starting_structure": "a calculated one from the Materials Project"}, "values": {"band_gap_by_B3LYP_in_eV": 1.55}, "notes_on_the_results": {"notes": ["Band gap (B3LYP): 1.55 eV, indirect, from a point near k = (0, 0, 0.33) to a point near k = (0, 0.33, 0). The least direct gap is 1.85 eV, at a point near k = (0, 0.32, 0). r²SCAN+rVV10's own gap is 0.87 eV, and its least direct gap is 1.13 eV. Here k is in the reciprocal axes of the conventional cell."]}, "run_times": {"this_calculation": ["B3LYP single point with band energies (8 atoms, 72 k-points, bands at 7 k-points): 3.9 min on 16 vCPUs (Intel Xeon)."]}}